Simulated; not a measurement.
{"formula": "MnSn2F6", "space_group": "C2/c", "property": "refractive index and optical absorption", "method": {"name": "r²SCAN+U+rVV10 by independent particles, moved to HSE06's gap, without excitons, local fields, phonons or spin–orbit coupling", "program": "dft", "known_error": "We have no test on magnets, and in our tests on 54 other crystals with direct gaps over 1.2 eV, it missed the refractive index measured below the gap by 3% on average."}, "notes": ["In a magnet one shift for all transitions is crude, and those within an ion's own shell, which colour many such crystals, are missing. Local fields would lower the index and the absorption most for light polarised perpendicular to its chains.", "The onsets share the error of HSE06's gap. We have no test on such salts of divalent manganese, and in our tests on ten ionic halides without moments, to which it gave 4 to 6 eV, HSE06 was 1.1 to 2.6 eV narrower than the measured band gap.", "Coordinates of k are in the reciprocal axes of the conventional cell.", "The remaining notes are on the crystal's structure and ground state.", "In our tests on five chlorides and bromides, the gap in r²SCAN with a U was up to 1.5 eV too narrow. We have tested no fluoride, whose gap may be several eV too narrow.", "r²SCAN+U+rVV10 can choose the wrong magnetic order, or give one to a crystal that really has none."], "caution": "The crystal's structure or ground state is in some doubt; see the notes after the results.", "values": {"refractive_index_at_long_wavelengths": 1.68, "electronic_permittivity": 2.83, "refractive_index_at_589_nm": 1.72, "refractive_index_at_589_nm_by_polarisation": {"along b": 1.71, "at 4° from c": 1.71, "nearly perpendicular to the bc plane": 1.73}, "birefringence_at_long_wavelengths": 0.017, "birefringence_at_589_nm": 0.021, "abbe_number": 28, "onset_of_direct_absorption_at_1_per_μm_eV": 5.0, "onset_above_band_gap_eV": 0.4, "onset_of_direct_absorption_at_10_per_μm_eV": 5.44, "direct_absorption_at_589_nm_per_μm": 0, "efficiency_of_an_ideal_solar_cell_0.5_μm_thick_by_direct_absorption_percent": 0.0}, "structure": {"cell": {"a": 9.199, "b": 13.204, "c": 5.283, "beta": 100.57}, "sites": [["Mn", "4e", 0, 0.0842, 0.25], ["Sn", "8f", 0.1829, 0.3986, 0.0384], ["F", "8f", 0.1206, 0.4336, 0.6398], ["F", "8f", 0.1267, 0.1794, 0.0767], ["F", "8f", 0.1441, 0.0172, 0.5661]], "relaxed_in": "r²SCAN+U+rVV10 (U = 1.7 eV on Mn)", "starting_structure": "a calculated one from the Alexandria database"}, "ground_state": {"method": "r²SCAN+U+rVV10", "program": "dft", "energy_above_hull_meV_per_atom": 87, "magnetic_order": "ferromagnetic", "kind_of_order_is_decided_in_this_method": false}, "notes_on_the_results": {"notes": ["Every transition is moved up by 0.95 eV, which makes the least direct gap 4.71 eV, as in HSE06. The band gap in HSE06 is 4.60 eV, and without phonons nothing is absorbed between the two.", "The transition across r²SCAN+U+rVV10's least direct gap, at the zone-boundary point k = (0, 1, 0), is forbidden or nearly so: its Kane energy 2|p|²/m is under 0.01 eV. The first transition at that point whose mean Kane energy is 1 eV or more lies 1.14 eV higher.", "The polarisations' onsets lie close together: their spread, from where one reaches 1 per μm to where all do, is 0.07 eV.", "Up to 12 eV, the mean ε₂, smoothed by 0.1 eV, has a peak of 4.1 at 6.2 eV.", "The remaining notes are on the crystal's structure and ground state.", "The magnetic order is undecided, since the lowest states are too close to rank with confidence.", "The gap depends on the order: in r²SCAN+U+rVV10 and on the same k-points, another state, with opposed spins and no net moment, has a gap that is 0.15 eV wider."]}, "run_times": {"this_property": ["HSE06 single point with band energies (18 atoms, 16 k-points, bands at 2 k-points, spin-polarised): 37 s on 16 vCPUs (AMD EPYC).", "r²SCAN+U+rVV10 single point with independent-particle optics (18 atoms, 128 k-points, 164 bands, k·p interpolation between the k-points, spin-polarised): 66 s on 16 vCPUs (AMD EPYC).", "r²SCAN+U+rVV10 single point with independent-particle optics (18 atoms, 128 k-points, 1 k-point for the optics, 45 empty bands, spin-polarised): 58 s on 16 vCPUs (AMD EPYC).", "Together these used 43 vCPU-minutes."]}}